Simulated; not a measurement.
{"formula": "CaRuGa4", "space_group": "Pmma", "property": "Mössbauer parameters", "of": {"nucleus": "99Ru"}, "method": {"name": "r²SCAN", "program": "dft", "known_error": "In our tests its isomer shifts missed 11 measured ones by 0.06 mm/s on average, of a range of 1.9."}, "notes": ["The parameters are for atoms at rest. Velocities are for the γ ray of 89.4 keV. The coupling is eQVzz, for the excited level's tabulated quadrupole moment Q of +231 mb (Stone, IAEA, INDC(NDS)-0833, 2021).", "The isomer shift is against Ru metal, from the density at the nucleus by a straight line that is fitted to the measured shifts of 11 sites. Four of those are complex ions, which we calculated in salts of our own choice. We haven't compared this nucleus's calculated couplings with measured ones.", "Where the asymmetry is near 1, the signs and Vzz's axis say little."], "caution": "Some of these results are doubtful; see the notes after them.", "structure": {"cell": {"a": 7.74, "b": 4.051, "c": 7.002}, "sites": [["Ca", "2e", 0.25, 0, 0.3747], ["Ru", "2e", 0.25, 0, 0.805], ["Ga", "2a", 0, 0, 0], ["Ga", "2f", 0.25, 0.5, 0.0509], ["Ga", "4j", 0.0685, 0.5, 0.6849]], "relaxed_in": "r²SCAN", "starting_structure": "a calculated one from the Alexandria database"}, "values": {"sites": {"Ru": {"isomer_shift_mm_per_s": -0.33, "quadrupole_coupling_mm_per_s": 0.14, "Vzz_1e21_V_per_m2": 1.75, "asymmetry": 0.88, "Vzz_axis": "along b"}}}, "ground_state": {"method": "r²SCAN", "program": "dft", "energy_above_hull_meV_per_atom": 82, "magnetic_order": "none"}, "notes_on_the_results": {"notes": ["At Ru, a coarser mesh of k-points changes the quadrupole coupling by 0.01 mm/s.", "By Löwdin's projections, Ru's d orbitals hold 7.57 electrons, and dxy + dx²−y² − (dxz + dyz)/2 − dz² is 0.00, with z along the axis of Vzz. These counts move charge from anions to cations, so they compare only between sites with like neighbours, and to about 0.03 electron. A positive imbalance makes Vzz more positive, but uneven p orbitals, which aren't counted, often outweigh it."]}, "run_times": {"this_property": ["r²SCAN single point with electric field gradients (12 atoms, 840 k-points): 12 s on 16 vCPUs (AMD EPYC).", "r²SCAN single point with electric field gradients (12 atoms, 384 k-points): 57 s on 4 vCPUs (Intel Xeon).", "r²SCAN single point (12 atoms, 384 k-points): 84 s on 4 vCPUs (Intel Xeon).", "Together these used 13 vCPU-minutes."]}}